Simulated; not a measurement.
{"formula": "CoPS3", "space_group": "C2/m", "property": "sound speeds, the Debye temperature, and rough estimates of the thermal conductivity", "method": {"name": "Christoffel's equation for sound, starting from the crystal as relaxed in vdW-DF-cx", "program": "VASP 6.6.1", "run_in": "vdW-DF-cx", "by_quantity": ["Debye temperature, longitudinal speed of sound, transverse speed of sound: vdW-DF-cx, from the elastic constants"], "in_general": "The elastic constants, from strained cells in the ground state's own method, give the speeds and the Debye temperature. Cahill's model gives the conductivity of a glass, and Slack's formula a rough one for the crystal, with no scattering calculated and the anharmonicity guessed from Poisson's ratio. In our test on 51 measured crystals, with r²SCAN's elastic constants, Slack's was typically off by a factor of 2.6, either way. The ground state's own program gives the stresses. Our own scripts fit the elastic constants to them, and apply the published formulas."}, "values": {"longitudinal_sound_speed_of_a_polycrystal_in_km/s": 4.29, "shear_sound_speed_of_a_polycrystal_in_km/s": 2.25, "Debye_mean_of_the_sound_speeds_in_km/s": 2.19, "highest_sound_speed_in_any_direction_in_km/s": 6.18, "lowest_sound_speed_in_any_direction_in_km/s": 1.18, "acoustic_impedance_of_a_polycrystal_in_MRayl": 15.6, "Debye_temperature_from_the_elastic_constants_in_K": 253, "least_lattice_thermal_conductivity_at_300_K_by_Cahill's_model_in_W/(m_K)": 0.69, "lattice_thermal_conductivity_at_300_K_by_Slack's_formula_in_W/(m_K)": null}, "structure": {"cell": {"a": 5.781, "b": 9.958, "c": 6.209, "beta": 107.53}, "sites": [["Co", "4g", 0, 0.1677, 0], ["P", "4i", 0.4386, 0, 0.8112], ["S", "4i", 0.2048, 0, 0.2281], ["S", "8j", 0.2409, 0.1835, 0.7712]], "relaxed_in": "vdW-DF-cx", "starting_structure": "a calculated one from the Materials Project"}, "notes_on_the_results": {"notes": ["Sound, from the elastic constants by VASP's vdW-DF-cx: in a polycrystal 4.29 km/s lengthwise and 2.25 in shear, from a bulk modulus of 42.4 GPa, a shear modulus of 18.3 GPa and a density of 3.63 g/cm³. Its acoustic impedance is 15.6 MRayl.", "The three waves' speeds in km/s are 6.11, 3.19 and 1.51 along a; 6.18, 3.19 and 1.18 along b; 3.15, 2.10 and 1.53 along c. Over all directions they range from 1.18 to 6.18.", "Debye temperature: 253 K, from a mean speed of 2.19 km/s, which is over the single crystal's directions and weights the slowest waves most.", "Cahill's model gives 0.69 W/(m K) at 300 K for the conductivity that its lattice would have as a glass, which is roughly the least that it could have.", "In vdW-DF-cx it is a metal, whose electrons carry and scatter heat, so Slack's estimate is left out."]}, "run_times": {"this_calculation": ["The learned potential PET-OMat, finite-difference Hessian to precondition DFT's relaxation, 8 runs (10 atoms): 10 to 12 s each on 4 vCPUs (Intel Xeon), summing to 86 s.", "VASP, vdW-DF-cx relaxation in a fixed cell for the elastic constants, 8 runs (10 atoms, 10×10×10 k-mesh): from 15 min (4 steps) to 62 min (5 steps) on 16 vCPUs (Intel Xeon), summing to 4.8 h.", "Together these used 78 vCPU-hours."]}}